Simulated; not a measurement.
{"material": "amorphous Be₀.₈Al₀.₂O₁.₁ on monolayer MoS₂", "family": "amorphous insulators on monolayer channels", "design": {"channel": "MoS2", "host": "Be", "guest": "Al", "share": 0.2, "nitrogen": 0}, "what": "one periodic stack of amorphous Be₀.₈Al₀.₂O₁.₁ and monolayer MoS₂, with two interfaces", "formula": "Al16Be64Mo12H8O92S24", "method": "A stack is periodic, with one perfect trigonal prismatic sheet of 12 formula units between the two faces of a film of the insulator. The film was melted and quenched alone by the learned potential PET-MAD, with every mass set to 25 u, and four hydrogens on each face, which extra anions balance (two H₂O in an oxide). Restraints kept it within 21 Å, the anions apart, and each hydrogen on an anion near its face. That potential, with D3's dispersion, laid the sheet on the film and set the stack's height. Then r²SCAN+rVV10 relaxed its atoms for up to about eight steps at Γ, and r²SCAN at one other k-point lined up the sheet and the film's middle by the potentials at their atoms. The insulator's edges are medians over 6 cells of the glass alone, which PET-MAD quenched and r²SCAN relaxed. They are from PBE0 with 1/ε∞ of exact exchange, in one snapshot of PET-MAD's zero-point and 300 K vibrations. The sheet is cut from the 2H crystal, as r²SCAN+rVV10 relaxes that. Its edges are the free sheet's in HSE06, each moved as spin–orbit coupling moves r²SCAN's. The code is our DFT code, but for the crystal, the spin–orbit shifts and the glass's ε∞, which are VASP's.", "check_against_measurements": {"summary": "This method failed its check, against 20 barriers for holes by photoemission on MoS₂ and WS₂ of one or more layers. A change of insulator was 1.31 eV off (root mean square), where 0.5 was allowed and predicting no change gives 1.28. The values were 1.0 eV off, and the worst, one each of TiO₂ and ZnO, 2.5 eV. Three changes of channel on silica were 0.95 eV off, against 0.57. Six conduction edges by internal photoemission were from 0.4 eV too low to 1.4 eV too high. These figures are from before hydrogen was tethered to the anions in the melt. The channel's gap, which the barrier for electrons subtracts, is unchecked, as are the density, the permittivity and the bonds.", "properties": {}}, "caveats": ["The barriers rest on the dipoles of the film's faces, which the potential and the assumed amount of hydrogen set, and the standard errors leave that out. The potential feels no long-range field, and nothing keeps a film unpolarised. So a stack's barriers are for the film's middle, between faces whose own can differ by 2 eV. An insulator that is grown on a sheet may meet it quite differently, and its screening of the sheet's gap isn't included.", "A stack has a gap if r²SCAN gives it over 0.3 eV at its one k-point. The others are averaged in, and the mean is unsound if they are the majority.", "By our own rule, a cell is partly crystallised if its cations' strongest Bragg peak is over half a perfect crystal's. Glassy ones have 0.15 to 0.4 of it, and some lie between.", "The hybrid's gaps of these glasses can miss those of real films by about 2 eV either way. Silica's is 9.9 eV against a measured 8.9 (Afanas'ev and Stesmans, 2000).", "The quick quench leaves defects in some films, such as molecules of water, or silicon with under four anions."], "this_stack": {"electron_barrier_ev": 3.252, "hole_barrier_ev": 2.659, "r2scan_gap_at_one_k_point_ev": 2.101}, "mean_of_all_stacks": {"electron_barrier_ev": 3.667, "hole_barrier_ev": 2.246, "percent_with_a_gap": 100.0}, "partly_crystallised": false, "strongest_bragg_peak_of_the_cations": 0.14, "closest_pair_across_without_hydrogen": {"atoms": "S–O", "angstrom": 2.76}, "hydrogens_on_no_anion": 0, "oxygens_with_two_or_more_hydrogens": 1, "quench_ps": 15.0, "structure_from_learned_potential": {"lattice_angstrom": [[11.0, 0.0, 0.0], [-5.5, 9.526, 0.0], [0.0, 0.0, 24.755]], "sites_fractional": [["Mo", 0.1552, 0.6641, 0.0579], ["S", 0.8228, 0.3319, 0.9953], ["S", 0.8236, 0.3313, 0.1209], ["Mo", 0.3232, 0.9993, 0.0566], ["S", 0.9888, 0.6638, 0.995], ["S", 0.9904, 0.6655, 0.1213], ["Mo", 0.1565, 0.1639, 0.0575], ["S", 0.8231, 0.8307, 0.9954], ["S", 0.825, 0.8324, 0.1213], ["Mo", 0.3228, 0.4967, 0.0587], ["S", 0.9896, 0.1633, 0.9946], ["S", 0.9907, 0.1643, 0.1206], ["Mo", 0.4903, 0.8321, 0.0584], ["S", 0.1565, 0.4979, 0.9957], ["S", 0.1525, 0.4944, 0.1195], ["Mo", 0.49, 0.3313, 0.058], ["S", 0.1554, 0.9971, 0.9944], ["S", 0.1575, 0.9982, 0.1202], ["Mo", 0.6579, 0.6649, 0.0591], ["S", 0.3239, 0.3319, 0.995], ["S", 0.3225, 0.3299, 0.1209], ["Mo", 0.8243, 0.9978, 0.0581], ["S", 0.4913, 0.6651, 0.9973], ["S", 0.4896, 0.6649, 0.1215], ["Mo", 0.6564, 0.165, 0.0579], ["S", 0.3237, 0.8309, 0.9948], ["S", 0.3227, 0.8342, 0.1194], ["Mo", 0.8233, 0.4981, 0.0585], ["S", 0.4911, 0.1661, 0.9943], ["S", 0.4882, 0.164, 0.1202], ["Mo", 0.99, 0.8309, 0.0579], ["S", 0.6573, 0.4991, 0.9962], ["S", 0.6562, 0.4974, 0.1213], ["Mo", 0.9879, 0.3286, 0.0574], ["S", 0.6572, 0.9978, 0.9953], ["S", 0.6574, 0.9986, 0.121], ["Be", 0.3849, 0.4605, 0.7565], ["O", 0.9436, 0.4606, 0.4844], ["Be", 0.4997, 0.6756, 0.6074], ["Be", 0.0115, 0.4013, 0.2859], ["Be", 0.6497, 0.575, 0.5791], ["Al", 0.5916, 0.4763, 0.4447], ["Be", 0.1581, 0.3494, 0.8304], ["Be", 0.6068, 0.8643, 0.3227], ["O", 0.8815, 0.9065, 0.2983], ["O", 0.9924, 0.2756, 0.5186], ["Be", 0.4693, 0.145, 0.4772], ["O", 0.9087, 0.9871, 0.5961], ["O", 0.5683, 0.1939, 0.816], ["Be", 0.1092, 0.6967, 0.2894], ["O", 0.6583, 0.7725, 0.3597], ["Al", 0.7076, 0.9034, 0.7411], ["O", 0.1649, 0.6639, 0.8702], ["O", 0.2676, 0.7428, 0.3082], ["Be", 0.1743, 0.8886, 0.5904], ["Be", 0.5544, 0.6026, 0.349], ["Be", 0.6992, 0.2995, 0.4038], ["O", 0.8025, 0.0324, 0.6922], ["O", 0.5137, 0.4835, 0.7882], ["Be", 0.4097, 0.8368, 0.7529], ["O", 0.1292, 0.8548, 0.2878], ["O", 0.3461, 0.7444, 0.8015], ["O", 0.3072, 0.1079, 0.4583], ["Al", 0.8974, 0.0802, 0.3073], ["Be", 0.7988, 0.7894, 0.3394], ["Be", 0.0669, 0.2098, 0.4014], ["Be", 0.147, 0.9079, 0.7919], ["Be", 0.7906, 0.8308, 0.6026], ["Be", 0.5126, 0.2956, 0.5715], ["O", 0.7861, 0.5596, 0.4756], ["O", 0.5853, 0.9831, 0.5293], ["O", 0.8061, 0.1692, 0.8171], ["O", 0.6186, 0.5141, 0.3745], ["O", 0.575, 0.9493, 0.7552], ["O", 0.9211, 0.2378, 0.6292], ["O", 0.3054, 0.8097, 0.7048], ["O", 0.7692, 0.201, 0.4405], ["Be", 0.26, 0.0573, 0.3925], ["O", 0.1539, 0.4092, 0.2688], ["Be", 0.2981, 0.6697, 0.4681], ["Be", 0.9835, 0.7978, 0.4062], ["O", 0.1723, 0.0331, 0.7434], ["Be", 0.3895, 0.7124, 0.3355], ["O", 0.4918, 0.0189, 0.4493], ["Be", 0.2795, 0.4851, 0.6665], ["O", 0.9321, 0.582, 0.5844], ["Be", 0.4606, 0.4259, 0.6511], ["Be", 0.3909, 0.2598, 0.4259], ["O", 0.1689, 0.3292, 0.3685], ["O", 0.1302, 0.4232, 0.6936], ["O", 0.6332, 0.8272, 0.6097], ["O", 0.0679, 0.1983, 0.8129], ["Al", 0.6521, 0.1262, 0.7783], ["O", 0.0847, 0.1504, 0.6619], ["O", 0.6437, 0.4394, 0.5598], ["Be", 0.8027, 0.0879, 0.414], ["O", 0.0363, 0.4821, 0.7856], ["O", 0.4992, 0.7632, 0.2789], ["Be", 0.9059, 0.111, 0.8096], ["Be", 0.5015, 0.6594, 0.4987], ["Be", 0.4414, 0.8825, 0.4908], ["O", 0.3739, 0.4355, 0.6972], ["O", 0.1663, 0.1564, 0.5505], ["O", 0.8465, 0.3884, 0.867], ["O", 0.8759, 0.7123, 0.3587], ["Al", 0.7104, 0.1755, 0.2982], ["Be", 0.1461, 0.0535, 0.6841], ["Al", 0.2951, 0.6055, 0.8486], ["O", 0.0856, 0.1388, 0.2914], ["Be", 0.2675, 0.2811, 0.5904], ["O", 0.5682, 0.5855, 0.2813], ["O", 0.0795, 0.1461, 0.4546], ["O", 0.0074, 0.6396, 0.6942], ["O", 0.7112, 0.0159, 0.3053], ["O", 0.2087, 0.5118, 0.456], ["Al", 0.0262, 0.4889, 0.8605], ["Be", 0.9185, 0.5534, 0.4397], ["O", 0.8306, 0.955, 0.7945], ["Be", 0.5832, 0.818, 0.4129], ["O", 0.4072, 0.302, 0.6107], ["Be", 0.7187, 0.378, 0.8339], ["O", 0.0937, 0.9706, 0.3809], ["Be", 0.62, 0.9474, 0.5869], ["O", 0.4273, 0.6005, 0.5511], ["O", 0.4478, 0.6246, 0.8753], ["Be", 0.2773, 0.5385, 0.5795], ["O", 0.3423, 0.2203, 0.8288], ["O", 0.4625, 0.7505, 0.4632], ["Be", 0.6438, 0.0431, 0.4683], ["O", 0.2755, 0.6536, 0.2046], ["O", 0.3507, 0.993, 0.359], ["O", 0.1457, 0.9758, 0.6314], ["Be", 0.1514, 0.7583, 0.7174], ["O", 0.6992, 0.9547, 0.4397], ["Be", 0.921, 0.0723, 0.6478], ["Al", 0.1656, 0.1135, 0.8048], ["O", 0.2611, 0.4618, 0.7885], ["Al", 0.0605, 0.9633, 0.308], ["O", 0.7736, 0.7063, 0.8208], ["Be", 0.0696, 0.0454, 0.601], ["O", 0.8271, 0.7486, 0.6555], ["O", 0.1471, 0.9079, 0.5287], ["O", 0.5654, 0.2955, 0.4432], ["Al", 0.7901, 0.7239, 0.4886], ["Al", 0.8094, 0.4654, 0.5343], ["O", 0.6127, 0.6404, 0.4695], ["O", 0.9093, 0.8588, 0.4493], ["O", 0.0432, 0.7176, 0.439], ["Be", 0.9074, 0.2711, 0.5705], ["Be", 0.6108, 0.1321, 0.5602], ["Be", 0.863, 0.294, 0.4878], ["Be", 0.0878, 0.462, 0.5015], ["O", 0.0978, 0.7509, 0.7786], ["Be", 0.6768, 0.6756, 0.6767], ["O", 0.3967, 0.9578, 0.2516], ["O", 0.3593, 0.2111, 0.3659], ["Al", 0.8728, 0.6145, 0.6482], ["O", 0.5684, 0.5777, 0.6316], ["O", 0.8226, 0.4549, 0.3901], ["Be", 0.4615, 0.1618, 0.3512], ["Be", 0.2377, 0.7876, 0.8261], ["O", 0.7115, 0.2314, 0.7185], ["O", 0.397, 0.3968, 0.4455], ["O", 0.3492, 0.6404, 0.6378], ["Be", 0.9928, 0.002, 0.4233], ["Be", 0.7226, 0.3811, 0.72], ["Be", 0.1379, 0.4567, 0.7516], ["O", 0.0357, 0.5465, 0.2673], ["O", 0.7264, 0.4625, 0.6716], ["Be", 0.1593, 0.3, 0.3054], ["O", 0.1444, 0.5375, 0.5562], ["O", 0.1433, 0.4279, 0.8763], ["Be", 0.4059, 0.1137, 0.825], ["Be", 0.639, 0.6313, 0.7829], ["Al", 0.2986, 0.459, 0.4097], ["Be", 0.4806, 0.3706, 0.8305], ["Be", 0.0935, 0.6285, 0.5817], ["Be", 0.1494, 0.8032, 0.4848], ["O", 0.4913, 0.8552, 0.3693], ["Be", 0.2968, 0.7475, 0.6479], ["Al", 0.7565, 0.1553, 0.6661], ["Al", 0.9567, 0.5754, 0.7614], ["Be", 0.0723, 0.1924, 0.5111], ["O", 0.6176, 0.2023, 0.3509], ["O", 0.7768, 0.2792, 0.5464], ["O", 0.2969, 0.9564, 0.8207], ["Be", 0.0873, 0.3016, 0.6515], ["Be", 0.8914, 0.8673, 0.8188], ["Be", 0.2889, 0.9041, 0.3047], ["O", 0.9233, 0.093, 0.3807], ["Be", 0.1691, 0.5398, 0.2395], ["O", 0.7651, 0.7189, 0.5574], ["O", 0.2028, 0.7692, 0.6073], ["O", 0.628, 0.0756, 0.6179], ["O", 0.2202, 0.3848, 0.6088], ["O", 0.6314, 0.1932, 0.2402], ["O", 0.6439, 0.7222, 0.7326], ["O", 0.6152, 0.4193, 0.8669], ["Al", 0.3782, 0.7897, 0.245], ["O", 0.8954, 0.2543, 0.299], ["O", 0.0483, 0.9409, 0.8308], ["Be", 0.7739, 0.5536, 0.3665], ["O", 0.2774, 0.7862, 0.4906], ["Be", 0.4497, 0.9578, 0.3915], ["Be", 0.2071, 0.0606, 0.5093], ["O", 0.4003, 0.5859, 0.3624], ["O", 0.7776, 0.4622, 0.7756], ["O", 0.4945, 0.1656, 0.5409], ["H", 0.5141, 0.4946, 0.2651], ["H", 0.4778, 0.0495, 0.2404], ["H", 0.5328, 0.6515, 0.2687], ["H", 0.6803, 0.2275, 0.2065], ["H", 0.8298, 0.2575, 0.8403], ["H", 0.6079, 0.3884, 0.9037], ["H", 0.7662, 0.6442, 0.8498], ["H", 0.4487, 0.5842, 0.9095]]}, "structure_after_r2scan": {"lattice_angstrom": [[11.0, 0.0, 0.0], [-5.5, 9.526, 0.0], [0.0, 0.0, 24.755]], "sites_fractional": [["Mo", 0.0925, 0.6574, 0.0527], ["S", 0.7567, 0.3217, 0.9902], ["S", 0.7602, 0.3239, 0.116], ["Mo", 0.2589, 0.9904, 0.0527], ["S", 0.9255, 0.6566, 0.9894], ["S", 0.9263, 0.6575, 0.1159], ["Mo", 0.0926, 0.157, 0.0527], ["S", 0.7598, 0.8242, 0.9891], ["S", 0.7594, 0.8236, 0.1157], ["Mo", 0.2588, 0.4899, 0.0526], ["S", 0.9259, 0.1566, 0.9892], ["S", 0.9259, 0.157, 0.1157], ["Mo", 0.425, 0.8231, 0.0531], ["S", 0.0917, 0.4909, 0.9892], ["S", 0.0911, 0.4888, 0.1152], ["Mo", 0.4256, 0.3235, 0.0532], ["S", 0.0927, 0.9906, 0.9894], ["S", 0.0922, 0.9902, 0.1159], ["Mo", 0.5931, 0.6576, 0.0522], ["S", 0.2598, 0.3234, 0.9898], ["S", 0.2587, 0.3237, 0.1161], ["Mo", 0.7592, 0.99, 0.0526], ["S", 0.4247, 0.657, 0.99], ["S", 0.4272, 0.656, 0.1152], ["Mo", 0.5917, 0.1562, 0.0536], ["S", 0.2593, 0.8244, 0.9897], ["S", 0.2584, 0.8242, 0.1157], ["Mo", 0.7595, 0.4904, 0.053], ["S", 0.4263, 0.1573, 0.9899], ["S", 0.4247, 0.1565, 0.1164], ["Mo", 0.926, 0.8237, 0.0525], ["S", 0.5923, 0.49, 0.9901], ["S", 0.5929, 0.4913, 0.116], ["Mo", 0.9251, 0.3229, 0.0521], ["S", 0.5918, 0.9902, 0.9901], ["S", 0.5924, 0.9889, 0.1164], ["Be", 0.4094, 0.4515, 0.7579], ["O", 0.9561, 0.4631, 0.4863], ["Be", 0.5144, 0.6771, 0.6104], ["Be", 0.0177, 0.4016, 0.2858], ["Be", 0.6646, 0.5773, 0.5816], ["Al", 0.6017, 0.4772, 0.4456], ["Be", 0.1901, 0.3517, 0.8348], ["Be", 0.6139, 0.8622, 0.3211], ["O", 0.8904, 0.9068, 0.2985], ["O", 0.0038, 0.276, 0.5195], ["Be", 0.4796, 0.1451, 0.4773], ["O", 0.9192, 0.9893, 0.5968], ["O", 0.5495, 0.1962, 0.8015], ["Be", 0.1138, 0.6963, 0.2891], ["O", 0.6669, 0.7721, 0.3591], ["Al", 0.7183, 0.9024, 0.7417], ["O", 0.2135, 0.6764, 0.8742], ["O", 0.2731, 0.74, 0.308], ["Be", 0.1856, 0.8883, 0.5909], ["Be", 0.5632, 0.602, 0.3495], ["Be", 0.7088, 0.3003, 0.4043], ["O", 0.8149, 0.0363, 0.6935], ["O", 0.5402, 0.47, 0.7872], ["Be", 0.4288, 0.8459, 0.7505], ["O", 0.1376, 0.8559, 0.2876], ["O", 0.3687, 0.7474, 0.7976], ["O", 0.3169, 0.1076, 0.4585], ["Al", 0.9049, 0.0799, 0.3065], ["Be", 0.8075, 0.7883, 0.3388], ["Be", 0.075, 0.2088, 0.4009], ["Be", 0.1521, 0.8998, 0.7989], ["Be", 0.8008, 0.8314, 0.6059], ["Be", 0.5242, 0.2956, 0.5721], ["O", 0.7972, 0.5594, 0.4781], ["O", 0.5976, 0.9857, 0.5298], ["O", 0.8118, 0.1815, 0.8155], ["O", 0.6296, 0.516, 0.3757], ["O", 0.5915, 0.9625, 0.7531], ["O", 0.9356, 0.2425, 0.6308], ["O", 0.3209, 0.8207, 0.7045], ["O", 0.7803, 0.2024, 0.4418], ["Be", 0.2682, 0.0563, 0.3922], ["O", 0.1606, 0.4119, 0.2679], ["Be", 0.3102, 0.6699, 0.4691], ["Be", 0.9919, 0.7964, 0.4059], ["O", 0.1765, 0.0259, 0.7449], ["Be", 0.3963, 0.7098, 0.3349], ["O", 0.5019, 0.0184, 0.4493], ["Be", 0.2941, 0.4853, 0.6697], ["O", 0.9411, 0.5782, 0.5899], ["Be", 0.4732, 0.427, 0.6508], ["Be", 0.4015, 0.2599, 0.4257], ["O", 0.177, 0.3295, 0.3683], ["O", 0.1454, 0.4206, 0.698], ["O", 0.6439, 0.8297, 0.6105], ["O", 0.0769, 0.2053, 0.8145], ["Al", 0.6577, 0.1405, 0.7745], ["O", 0.0956, 0.1492, 0.6636], ["O", 0.6593, 0.4393, 0.5647], ["Be", 0.8129, 0.0893, 0.4139], ["O", 0.0689, 0.4835, 0.7933], ["O", 0.5035, 0.759, 0.278], ["Be", 0.9141, 0.1206, 0.8097], ["Be", 0.5128, 0.6609, 0.5009], ["Be", 0.4528, 0.8832, 0.4913], ["O", 0.3893, 0.4331, 0.6984], ["O", 0.1766, 0.1567, 0.5509], ["O", 0.8956, 0.4297, 0.8781], ["O", 0.8855, 0.7115, 0.3582], ["Al", 0.7177, 0.1745, 0.2978], ["Be", 0.1545, 0.0495, 0.6854], ["Al", 0.3356, 0.6141, 0.8456], ["O", 0.0942, 0.1406, 0.2908], ["Be", 0.2775, 0.2805, 0.5915], ["O", 0.5795, 0.584, 0.2816], ["O", 0.0867, 0.145, 0.4545], ["O", 0.0256, 0.6358, 0.6976], ["O", 0.7179, 0.0142, 0.3039], ["O", 0.2201, 0.512, 0.4573], ["Al", 0.0732, 0.5035, 0.871], ["Be", 0.9289, 0.5539, 0.441], ["O", 0.8397, 0.9633, 0.7965], ["Be", 0.5919, 0.8184, 0.4124], ["O", 0.4183, 0.3022, 0.6106], ["Be", 0.7826, 0.4329, 0.8448], ["O", 0.1025, 0.9715, 0.3806], ["Be", 0.6314, 0.9495, 0.5879], ["O", 0.4376, 0.6027, 0.5533], ["O", 0.5029, 0.6508, 0.8644], ["Be", 0.289, 0.5391, 0.5821], ["O", 0.3417, 0.2144, 0.8282], ["O", 0.4745, 0.7508, 0.4639], ["Be", 0.6545, 0.0443, 0.4685], ["O", 0.2721, 0.6562, 0.2026], ["O", 0.3591, 0.9913, 0.3589], ["O", 0.1554, 0.9747, 0.6317], ["Be", 0.1679, 0.7642, 0.7202], ["O", 0.7082, 0.9556, 0.439], ["Be", 0.932, 0.0729, 0.649], ["Al", 0.1662, 0.1108, 0.8043], ["O", 0.2906, 0.4615, 0.7906], ["Al", 0.07, 0.9656, 0.3073], ["O", 0.7817, 0.7123, 0.8277], ["Be", 0.0791, 0.0446, 0.6015], ["O", 0.8432, 0.7567, 0.6578], ["O", 0.1583, 0.908, 0.5292], ["O", 0.5752, 0.2963, 0.4437], ["Al", 0.8012, 0.7239, 0.4908], ["Al", 0.8228, 0.4672, 0.5368], ["O", 0.6229, 0.6387, 0.4725], ["O", 0.9164, 0.856, 0.449], ["O", 0.0541, 0.7184, 0.439], ["Be", 0.9213, 0.2735, 0.5718], ["Be", 0.6233, 0.134, 0.5607], ["Be", 0.8748, 0.2954, 0.4889], ["Be", 0.1001, 0.463, 0.503], ["O", 0.1148, 0.7482, 0.7821], ["Be", 0.6969, 0.6474, 0.6845], ["O", 0.4031, 0.9548, 0.251], ["O", 0.3691, 0.2102, 0.3659], ["Al", 0.8946, 0.628, 0.6531], ["O", 0.5816, 0.5795, 0.633], ["O", 0.833, 0.4557, 0.3914], ["Be", 0.4703, 0.1601, 0.3505], ["Be", 0.2653, 0.7904, 0.8278], ["O", 0.73, 0.2523, 0.7158], ["O", 0.4063, 0.3961, 0.4456], ["O", 0.3601, 0.6402, 0.6411], ["Be", 0.0009, 0.0, 0.4236], ["Be", 0.7338, 0.3997, 0.7279], ["Be", 0.1626, 0.4524, 0.7566], ["O", 0.0372, 0.5451, 0.2675], ["O", 0.7341, 0.5047, 0.6871], ["Be", 0.1668, 0.302, 0.3046], ["O", 0.154, 0.5351, 0.5587], ["O", 0.1915, 0.4402, 0.8808], ["Be", 0.3976, 0.1048, 0.8205], ["Be", 0.6444, 0.6305, 0.7907], ["Al", 0.307, 0.4576, 0.4099], ["Be", 0.5112, 0.3407, 0.8226], ["Be", 0.1029, 0.6251, 0.585], ["Be", 0.1609, 0.8038, 0.4849], ["O", 0.4985, 0.8531, 0.369], ["Be", 0.3094, 0.7498, 0.6492], ["Al", 0.77, 0.1604, 0.6671], ["Al", 0.9883, 0.5714, 0.7658], ["Be", 0.0817, 0.1915, 0.5113], ["O", 0.6271, 0.2019, 0.3514], ["O", 0.7896, 0.2807, 0.5477], ["O", 0.3026, 0.9495, 0.8254], ["Be", 0.1005, 0.3019, 0.6542], ["Be", 0.8965, 0.8725, 0.8219], ["Be", 0.2963, 0.9022, 0.3046], ["O", 0.9313, 0.0934, 0.38], ["Be", 0.1692, 0.5399, 0.2376], ["O", 0.7798, 0.7207, 0.5597], ["O", 0.2127, 0.7682, 0.6084], ["O", 0.6415, 0.0795, 0.6188], ["O", 0.2326, 0.3851, 0.6113], ["O", 0.6351, 0.1936, 0.2411], ["O", 0.6585, 0.7193, 0.7373], ["O", 0.6378, 0.406, 0.8682], ["Al", 0.382, 0.7857, 0.2443], ["O", 0.9026, 0.2539, 0.2988], ["O", 0.0536, 0.9404, 0.8329], ["Be", 0.7842, 0.5535, 0.3669], ["O", 0.2885, 0.786, 0.4914], ["Be", 0.4577, 0.9557, 0.3915], ["Be", 0.2186, 0.061, 0.51], ["O", 0.409, 0.5848, 0.3627], ["O", 0.8113, 0.4684, 0.7828], ["O", 0.5059, 0.1663, 0.5411], ["H", 0.5326, 0.4923, 0.2654], ["H", 0.4838, 0.0474, 0.2406], ["H", 0.5412, 0.645, 0.2673], ["H", 0.6792, 0.23, 0.2068], ["H", 0.8483, 0.2687, 0.8369], ["H", 0.6206, 0.364, 0.9034], ["H", 0.7753, 0.6638, 0.8609], ["H", 0.5111, 0.6149, 0.8987]]}, "definitions": "The barrier for holes is the channel's valence edge less the insulator's, and that for electrons is the insulator's conduction edge less the channel's. By our own rule, the glass's valence edge passes over one filled level for every 20 anions, which in oxides usually puts it 0.2 to 0.7 eV under the highest, and with nitrogen can put it further. Its conduction edge passes over up to as many empty levels that are spread over fewer than ten atoms.", "run_times": ["r²SCAN and HSE06 on the channel in our DFT code, 2 runs (3 to 12 atoms): 8 to 30 s each on 16 vCPUs (AMD EPYC, Intel Xeon).", "melt, quench and vibrations of the glass with PET-MAD, 6 runs (147 atoms): 2,526 to 6,368 s each on 4 vCPUs (AMD EPYC).", "r²SCAN relaxation of the glass in our DFT code, 6 runs (147 atoms): 114 to 233 s each on 16 vCPUs (AMD EPYC).", "levels of the glass in our DFT code, once with HSE06 and twice with dielectric-dependent PBE0, 6 runs (147 atoms): 139 to 283 s each on 16 vCPUs (AMD EPYC, Intel Xeon).", "melt and quench of the film with PET-MAD, 16 runs (180 atoms): 2,249 to 5,730 s each on 4 vCPUs (AMD EPYC, Intel Xeon).", "relaxation of the sheet on the film with PET-MAD and D3, 16 runs (216 atoms): 363 to 1,248 s each on 4 vCPUs (AMD EPYC).", "r²SCAN+rVV10 relaxation of the stack in our DFT code, 16 runs (216 atoms): 49 to 238 s each on 16 vCPUs (AMD EPYC, Intel Xeon)."]}